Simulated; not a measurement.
{"formula": "Ca2Au3In6", "space_group": "P-62m", "property": "Mössbauer parameters", "of": {"nucleus": "197Au"}, "method": {"name": "r²SCAN", "program": "dft", "known_error": "Those of linear gold(I) were 11 to 38% too small, and those of square-planar gold(III) up to 1.9 mm/s off, most of all where the measured one is near zero."}, "notes": ["Spin–orbit coupling is left out, which can move the gradients at and beside Au and In. In our tests it moved some heavy elements' by next to nothing, and Bi's in Bi₂Se₃ by over half.", "Where the asymmetry is near 1, the signs and Vzz's axis say little.", "The line was fitted to shifts from −1.47 to +2.45 mm/s, so one outside that range may be further off."], "structure": {"cell": {"a": 8.375, "c": 4.526}, "sites": [["Ca", "2c", "1/3", "2/3", 0], ["Au", "3g", 0.3809, 0, 0.5], ["In", "3f", 0.2037, 0, 0], ["In", "3g", 0.6979, 0, 0.5]], "relaxed_in": "r²SCAN", "starting_structure": "a guess, made by putting other elements into a known structure and scaling its cell"}, "values": {"sites": {"Au": {"isomer_shift_mm_per_s": null, "quadrupole_splitting_mm_per_s": 1.3, "Vzz_1e21_V_per_m2": 10.7, "asymmetry": 0.96, "Vzz_axis": "at right angles to c"}}}, "ground_state": {"method": "r²SCAN", "program": "dft", "energy_above_hull_meV_per_atom": 55, "magnetic_order": "none"}, "notes_on_the_results": {"notes": ["The parameters are for atoms at rest. Velocities are for the γ ray of 77.3 keV. The splitting has the sign of eQVzz, for the ground level's tabulated quadrupole moment Q of +547 mb (Stone, IAEA, INDC(NDS)-0833, 2021).", "At Au the isomer shift comes out as +3.82 mm/s.", "At Au, a coarser mesh of k-points changes the quadrupole splitting by 0.08 mm/s.", "By Löwdin's projections in the DFT code, Au's d orbitals hold 9.64 electrons, and dxy + dx²−y² − (dxz + dyz)/2 − dz² is −0.04, with z along the axis of Vzz. These counts move charge from anions to cations, so they compare only between sites with like neighbours, and to about 0.03 electron. A positive imbalance makes Vzz more positive, but uneven p orbitals, which aren't counted, often outweigh it.", "The isomer shift is against a source in Pt, from the density at the nucleus by a straight line that is fitted to the measured shifts of 12 sites. It misses those by nearly a fifth of their range, so the shift isn't given as a value."]}, "run_times": {"this_property": ["r²SCAN single point with electric field gradients (11 atoms, 896 k-points): 81 s on 4 vCPUs (Intel Xeon).", "r²SCAN single point with electric field gradients on a coarser k-mesh as a check (11 atoms, 396 k-points): 53 s on 4 vCPUs (Intel Xeon).", "r²SCAN single point (11 atoms, 396 k-points): 44 s on 4 vCPUs (AMD EPYC).", "Together these used 12 vCPU-minutes."]}}